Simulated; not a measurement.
{"formula": "Sr2PdPt3Sn4", "space_group": "P-4m2", "property": "orbital make-up of the electronic states", "method": {"name": "r²SCAN, with Löwdin's projections of the states", "program": "our DFT code", "known_error": "In our tests on 61 crystals, our DFT code and VASP agreed within 0.05 eV on a centre and 1 point on a share nine times in ten, but another choice of orbitals often changes a share by 10 to 60% of itself, and typically moves a centre by 0.1 eV, or by 0.3 for an early metal's d and 0.7 for a metal's p."}, "notes": ["Our DFT code projects the states on free atoms' orbitals, made orthogonal by Löwdin's method, and our own script averages over energy, so counts and shares are approximate.", "A shell's centre is the mean energy of the middle 80% of its filled states, over all its element's atoms, and its marks are the means around their 10% and 90% points. Its count includes its share of the bonds, so a formally empty shell has one too.", "Energies are from the Fermi level, and states are counted down to −12 eV, or −17 for Sn 5s and Sn 5p. A shell may have gaps between its marks, so its centre is a mean and needn't be a level. Weight in a distant band can pull a mark far out, and the centre too.", "Densities of states are of both spins, and are converged to about 5%, except beside narrow peaks and in dips. Those at the Fermi level are averaged over about 0.1 eV, so beside a steep edge they take in its tail.", "The rest of the states lies in shells that aren't named, such as most elements' outer s, or in no orbital, as between the atoms. Most metals' empty p shells aren't projected on, so their neighbours' counts and shares take in part of that weight.", "The empty d shell of Sr is projected on for the shares, and not for the counts.", "The d shell of Sr is wide enough to take in part of the neighbours' states, so its weight at the Fermi level can be too high.", "These states are calculated without spin–orbit coupling, which would split Pt 5d and Sn 5p."], "structure": {"cell": {"a": 4.666, "c": 10.645}, "sites": [["Sr", "2g", 0, 0.5, 0.2451], ["Pd", "1a", 0, 0, 0], ["Pt", "1b", 0.5, 0.5, 0], ["Pt", "2g", 0, 0.5, 0.6273], ["Sn", "1c", 0.5, 0.5, 0.5], ["Sn", "1d", 0, 0, 0.5], ["Sn", "2g", 0, 0.5, 0.8774]], "relaxed_in": "r²SCAN", "starting_structure": "a calculated one from the Alexandria database"}, "values": {"filled_shells": {"Pd 4d": {"electrons_per_atom": 9.4, "centre_eV": -3.19, "lower_mark_eV": -4.5, "upper_mark_eV": -2.0}, "Pt 5d": {"electrons_per_atom": 9.1, "centre_eV": -3.47, "lower_mark_eV": -4.9, "upper_mark_eV": -1.9}, "Sn 5s": {"electrons_per_atom": 1.5, "centre_eV": -7.72, "lower_mark_eV": -9.7, "upper_mark_eV": -2.1}, "Sn 5p": {"electrons_per_atom": 2.9, "centre_eV": -3.19, "lower_mark_eV": -6.0, "upper_mark_eV": -0.5}}, "states_at_the_fermi_level_per_eV_per_atom": 0.43, "mean_states_per_eV_per_atom_in_ranges_from_the_fermi_level": {"−1.5 to 0 eV": 0.48, "−0.3 to 0 eV": 0.5, "0 to 0.3 eV": 0.4, "0 to 1.5 eV": 0.39}, "shares_at_the_fermi_level_percent": {"Sn 5p": 44, "Sr 4d": 20, "Pt 5d": 18, "Pd 4d": 6, "Sn 5s": 4, "the rest": 9}, "states_at_the_fermi_level_per_eV_per_atom_of_its_element": {"Sr 4d": 0.42, "Pd 4d": 0.25, "Pt 5d": 0.25, "Sn 5s": 0.043, "Sn 5p": 0.46}}, "ground_state": {"method": "r²SCAN", "program": "our DFT code", "energy_above_hull_meV_per_atom": 0, "magnetic_order": "none"}, "notes_on_the_results": {"notes": ["Within 1.5 eV of the Fermi level the density of states, per eV and atom and averaged over about 0.1 eV, is highest (0.53) at −0.70 eV. Within 1.5 eV of the Fermi level it is lowest (0.31) at the upper end of that range."]}, "run_times": {"this_property": ["Our DFT code, r²SCAN single point with density of states, 2 runs (10 atoms, 256 k-points, 1,372-point k-mesh for the density of states): 37 to 46 s each on 16 vCPUs (AMD EPYC).", "Of these, the runs added for the analysis of the shells (methods run: r²SCAN) used 12 vCPU-minutes.", "Of these, the runs added for the analysis of the Fermi level (methods run: r²SCAN) used 9.9 vCPU-minutes.", "A calculation may also rest on runs that weren't added for it."]}}